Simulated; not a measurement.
{"formula": "Ba3GaO4F", "space_group": "I4/mcm", "property": "electronic permittivity and Born charges", "method": {"name": "HSE06 perturbation theory, with the ions held, on the structure from r²SCAN", "program": "dft", "known_error": "In our tests of HSE06 on 19 crystals without moments, the electronic permittivity was typically 2% from the measured one, and at worst 35% too low."}, "notes": ["The indices and the reflectance, at normal incidence, hold well below the gap and above the vibrations, and the polarisability is by Clausius and Mossotti's relation. A single permittivity is a mean over directions, and the single index and the reflectance follow from the mean electronic permittivity. The principal indices are listed lowest first, and the birefringence is their spread.", "Tensors have x along a and y in the plane of a and b, and a Born tensor is that of the atom at its site's listed position, with a row for each direction of the field. An element's sites are numbered in the structure's order.", "The structure's stability wasn't tested in HSE06.", "The remaining notes are on the crystal's structure and ground state.", "The gap in r²SCAN is typically 20 to 30% too narrow, by our tests."], "values": {"electronic_permittivity": 3.47, "refractive_index": 1.86, "principal_refractive_indices": [1.861, 1.861, 1.869], "birefringence": 0.008, "reflectance_below_the_gap": 0.091, "electronic_polarisability_Å3_per_formula_unit": 16.5, "electronic_permittivity_tensor": [[3.46, 0, 0], [0, 3.46, 0], [0, 0, 3.49]], "born_charges_e": [{"site": "Ba1", "mean": 2.67, "tensor": [[2.82, 0, 0], [0, 2.82, 0], [0, 0, 2.37]]}, {"site": "Ba2", "mean": 2.72, "tensor": [[2.69, 0.38, 0], [0.38, 2.69, 0], [0, 0, 2.79]]}, {"site": "Ga", "mean": 2.6, "tensor": [[2.39, 0, 0], [0, 2.39, 0], [0, 0, 3.0]]}, {"site": "O", "mean": -2.31, "tensor": [[-2.26, -0.23, -0.29], [-0.23, -2.26, -0.29], [-0.25, -0.25, -2.42]]}, {"site": "F", "mean": -1.46, "tensor": [[-1.56, -0.01, 0], [0.01, -1.56, 0], [0, 0, -1.24]]}]}, "structure": {"cell": {"a": 7.231, "c": 11.728}, "sites": [["Ba", "4a", 0, 0, 0.25], ["Ba", "8h", 0.1687, 0.6687, 0], ["Ga", "4b", 0, 0.5, 0.25], ["O", "16l", 0.1413, 0.6413, 0.351], ["F", "4c", 0, 0, 0]], "relaxed_in": "r²SCAN", "starting_structure": "a guess, made by putting other elements into another crystal's structure, and relaxing or resizing it with learned potentials"}, "ground_state": {"method": "r²SCAN", "program": "dft", "energy_above_hull_meV_per_atom": 0, "magnetic_order": "none"}, "run_times": {"this_property": ["HSE06 single point (18 atoms, 2×2×2 k-mesh): 10 s on 16 vCPUs (Intel Xeon).", "HSE06 DFPT permittivity and Born charges with their ground state (18 atoms, 2×2×2 k-mesh, further k-points of its own for the field's response): 26 s on 16 vCPUs (AMD EPYC).", "Together these used 9.6 vCPU-minutes."]}}